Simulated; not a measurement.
{"formula": "Si2ON2", "space_group": "Cmc2_1", "property": "point defect", "of": {"defect": "H on O's site"}, "method": {"name": "HSE06 supercell at one k-point, with the atoms relaxed from where r²SCAN left them after a search in PBEsol, and corrected for its size, with r²SCAN's changes of energy in a larger supercell of 160 atoms", "program": "VASP 6.6.1, with our DFT code for the band gap and the permittivities, and pydefect 0.10.1 for the correction", "known_error": "This sort of defect wasn't checked systematically, but donors' levels deeper than 0.1 eV were 0.3 eV from measured ones on average, and anion vacancies' 0.5 eV; those tests had no larger supercell and no relaxation in the hybrid. This method failed a later check on impurities of many sorts, though it would have passed without the cases in Ge. It missed 11 of 52 measured levels, and we allowed at most a fifth. With each missed one put at a band edge, it was off by 17% of the gap on average, and a guess of mid-gap by 24%. That leaves out 54 more, which it hadn't settled or hadn't been run for. Of the 33 in hosts other than Ge it missed 2, and was off by 9%, against that guess's 24%."}, "notes": ["Charges from +1 to −3 were calculated, in a supercell of 80 atoms whose images lie 10.5 Å apart. There, at one mean-value k-point, away from Γ, VASP relaxed 18 defect structures with PBEsol, and then, with r²SCAN, the best at each charge that the defect held. A relaxation stops, often at its first step in the second functional, once it is predicted to gain under 4 meV more in the first or 8 meV in the second, and that gain is counted. One that runs out of steps may have up to 50 meV left. The size correction (after Kumagai and Oba) uses a static permittivity of 5.3 to 6.4 by axis.", "The study in r²SCAN has these doubts. A charge more negative than −1 would be unusual for this defect, and isn't counted. Its last electrons may be trapped on the host's atoms beside it. Whether a charge more negative than −1 is stable isn't known, since that turns on an energy that this method can't give. The hybrid started only from its structures, so a level beside a charge of −2 isn't settled here either.", "Only the nearest neighbours are listed, so longer bonds may be left out.", "The remaining notes are on the crystal's structure and ground state.", "The gap in r²SCAN is typically 20 to 30% too narrow, by our tests."], "caution": "Some of these results are doubtful; see the notes after them.", "values": {"host_band_gap_eV": 6.59, "stable_charges": [1, -1], "further_charges_may_be_stable": true, "transition_levels": [{"charges": "+1/-1", "above_valence_band_eV": 3.74, "below_conduction_band_eV": 2.85}]}, "structure": {"cell": {"a": 8.885, "b": 5.501, "c": 4.856}, "sites": [["Si", "8b", 0.1768, 0.1506, 0], ["O", "4a", 0, 0.2108, 0.0513], ["N", "8b", 0.2183, 0.1241, 0.6552]], "relaxed_in": "r²SCAN", "starting_structure": "a measured one from the Crystallography Open Database"}, "ground_state": {"method": "r²SCAN", "program": "our DFT code", "energy_above_hull_meV_per_atom": 0, "magnetic_order": "none"}, "notes_on_the_results": {"notes": ["VASP then relaxed the perfect cell and five of the defect's structures in HSE06, on the same lattice. The perfect cell's atoms moved by up to 0.03 Å, which gained 0.02 eV, and the defect's structures were given the same moves beforehand. The valence-band top is the perfect cell's highest level, moved by r²SCAN's step from its k-point to the true top. The gap of 6.59 eV is HSE06's by our DFT code on r²SCAN's structure, less the 0.02 eV by which relaxing narrowed it at the cell's k-point.", "With r²SCAN, VASP also relaxed the states that are stable or nearly so in a larger supercell, of 160 atoms whose images lie 13.2 Å apart, and corrected them likewise. That changed their energies by −0.03 eV at +1, −0.02 eV at 0, −0.03 eV at −1, −0.04 eV at −2 and −0.01 eV at −3. HSE06 wasn't run in that cell, and its energies at those charges are given the same changes.", "As the Fermi level rises through the gap, the defect's charge seems to go from +1 to −1, then −2. (+1/−1) lies 3.74 eV above the valence-band top and 2.85 eV below the conduction-band bottom. It takes more than one electron at once (negative U), and there the charge 0 lies 0.13 eV higher. (−1/−2) isn't settled, and came out 6.46 eV above the valence-band top and 0.13 eV below the conduction-band bottom.", "Counting from the valence-band top, the study from r²SCAN's energies, in HSE06's gap of 6.61 eV on r²SCAN's structure, has (+1/−1) at 3.76 eV; (−1/−2) at 6.41 eV. Not all of that study's levels are settled.", "At a charge of +1, it has 2 Si at 1.70 Å, where O had 2 Si at 1.62 Å. At a charge of −1, it has 1 Si at 1.56 Å, where O had 2 Si at 1.62 Å (of which 1 Si is now 2.47 Å away), and lies 1.6 Å off the site. At a charge of −2, with one unpaired electron and 54% of the atoms' spin on two Si and one N, it has 1 Si at 1.57 Å, where O had 2 Si at 1.62 Å (of which 1 Si is now 2.35 Å away), and lies 1.5 Å off the site.", "At a charge of −3 it can rearrange, but the best such structure that was found misses being stable by 0.25 eV where it comes nearest: it has 1 Si at 1.52 Å, where O had 2 Si at 1.62 Å (of which 1 Si is now 2.65 Å away), and lies 1.9 Å off the site, and one Si atom has moved 1.7 Å off its site.", "The defect's own relaxation in HSE06 gained 0.01 eV at +1, 0.01 eV at 0, 0.01 eV at −1, 0.01 eV at −2 and 0.03 eV at −3.", "The following capture's numbers are only for information, and aren't settled, since one of its two states isn't counted as stable. At a charge of −1 the defect can capture a hole from the valence-band top, which frees 3.61 eV. The atoms then rearrange, by 5.3 amu^½ Å in mass-weighted distance, and give 2.14 eV to phonons, so the emission peaks at 1.47 eV. Of that relaxation, 0.28 eV is the correction for the cell's size, mostly for the ions' polarisation beyond it. The motion and its forces are only those within the cell. An atom moves by 1.5 Å or more, so that distance is too long if a like site lies nearer. By the forces that set off that motion, the phonons' mean energy is 60 meV, and so the Huang–Rhys factor is 36. That makes the band 0.84 eV wide at half its height in the cold, and 0.93 eV at 300 K. The two states' parabolas cross 0.25 eV up, which is the classical barrier to capture without light. Any error in HSE06's gap passes into these energies. This capture is at the level (0/−1), 3.61 eV above the valence-band top and 2.98 eV below the conduction-band bottom. That isn't among the levels above, since the state at a charge of 0 misses being stable by 0.13 eV where it comes nearest. In that state, with one unpaired electron and 67% of the atoms' spin on two Si, it has 2 Si at 1.70 Å, where O had 2 Si at 1.62 Å.", "That near the conduction-band bottom, and at so high a charge, (−1/−2) may not lie in the gap at all, given the error of the correction for the cell's size.", "HSE06 often makes so wide a gap too narrow, by a few tenths of an eV or, in the widest, by over 2 eV, so levels may lie further from one edge or both than is given, and one just inside the true gap may be missed.", "The functionals r²SCAN, HSE06 and DD-RSH-CAM agree that this defect can turn positive (a donor level) or negative (an acceptor level), but not on its charges: in r²SCAN and HSE06 it is stable at a charge of +1 and −1; in DD-RSH-CAM at +1, 0 and −1. A level counts here however deep it is, and needn't dope the crystal. Further charges may be stable in each. The one level that can be compared is (+1/−1): r²SCAN and HSE06 put it 57% and 57% of the way up their gaps, and differ by under 1% of the gap. These results aren't independent: each hybrid starts from r²SCAN's structures and spins and tries no other charge, and r²SCAN takes HSE06's band edges."]}, "run_times": {"this_property": ["Our DFT code, r²SCAN single point (10 atoms, 72 k-points): 4 s on 4 vCPUs (AMD EPYC).", "Our DFT code, HSE06 single point with band energies (10 atoms, 60 k-points, bands at 2 k-points): 28 s on 16 vCPUs (AMD EPYC).", "Our DFT code, r²SCAN single point with band energies (10 atoms, 180 k-points, bands at 4 k-points): 5 s on 4 vCPUs (AMD EPYC).", "Our DFT code, r²SCAN DFPT Γ-point phonons, permittivity and Born charges with their ground state (10 atoms, 72 k-points, further k-points of its own for the field's response): 14 s on 16 vCPUs (AMD EPYC).", "pydefect, finite-size charge corrections, 28 runs: 2 to 4 s each on 4 vCPUs (AMD EPYC), summing to 87 s.", "Its runs, timed or not, include those on the perfect crystal, and the semilocal search for the defect's structures."]}}